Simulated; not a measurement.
{"formula": "RbAsF6", "space_group": "R-3", "property": "elastic stiffness", "method": {"name": "r²SCAN, from the stresses under strains of about 1% with the atoms relaxed, at 0 K", "program": "dft", "known_error": "In our tests of r²SCAN on semiconductors and insulators without moments, the bulk modulus was typically 6% from the measured one (167 crystals), and the shear modulus 4%, mostly too high (57)."}, "notes": ["The constants are the independent ones, in Voigt's notation, with x along a and y in the plane of a and b.", "The first three moduli are a polycrystal's, as Hill's means of Reuss's and Voigt's bounds, and they give the sound speeds and the Debye temperature. The hydrostatic bulk modulus is a single crystal's, in the limit of zero pressure. The minimum conductivity is Cahill's estimate of what vibrations alone would carry in the same solid fully disordered, at high temperature, and isn't the crystal's.", "An elastically stable crystal can still have unstable vibrations.", "The remaining notes are on the crystal's structure and ground state.", "The gap of a halide in r²SCAN is typically 25 to 35% too narrow, by our tests."], "values": {"bulk_modulus_GPa": 18.4, "shear_modulus_GPa": 9.7, "young_modulus_GPa": 24.8, "poisson_ratio": 0.28, "elastically_stable": true, "elastic_constants_GPa": {"C11": 36.8, "C12": 10.7, "C13": 7.4, "C33": 41.6, "C44": 5.7, "C14": 1.5, "C15": -0.9}, "density_g_per_cm3": 3.79, "hydrostatic_bulk_modulus_GPa": 18.4, "bulk_modulus_bounds_GPa": [18.4, 18.4], "shear_modulus_bounds_GPa": [8.6, 10.9], "universal_anisotropy_index": 1.3, "bulk_over_shear_modulus": 1.9, "young_moduli_along_x_y_z_GPa": [32.1, 32.1, 39.3], "linear_compressibilities_along_x_y_z_per_TPa": [18.3, 18.3, 17.5], "longitudinal_sound_speed_km_per_s": 2.88, "transverse_sound_speed_km_per_s": 1.6, "mean_sound_speed_km_per_s": 1.78, "debye_temperature_K": 215, "minimum_lattice_thermal_conductivity_W_per_m_K": 0.56}, "structure": {"cell": {"a": 7.459, "c": 7.481}, "sites": [["Rb", "3a", 0, 0, 0], ["As", "3b", 0, 0, 0.5], ["F", "18f", 0.0612, 0.2126, 0.6357]], "relaxed_in": "r²SCAN", "starting_structure": "a calculated one from the Materials Project"}, "ground_state": {"method": "r²SCAN", "program": "dft", "energy_above_hull_meV_per_atom": 0, "magnetic_order": "none"}, "run_times": {"this_property": ["r²SCAN relaxation in a fixed cell for the elastic constants, 4 runs (8 atoms, 160 k-points): from 11 s (3 steps) to 15 s (5 steps) on 16 vCPUs (AMD EPYC), summing to 52 s.", "r²SCAN relaxation in a fixed cell for the elastic constants (8 atoms, 160 k-points, 1 step): 5 s on 4 vCPUs (AMD EPYC).", "Together these used 14 vCPU-minutes."]}}